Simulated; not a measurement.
{"formula": "C10H14CrN2NaO8", "space_group": "C2/c", "property": "electric field gradients and quadrupole couplings", "method": {"name": "r²SCAN+rVV10", "program": "dft", "known_error": "In our tests on 74 crystals, none a known magnet or with a U, 83 quadrupole couplings lay typically 10% from the measured ones, but small ones can be far off, and in four salts with nearly degenerate d orbitals Fe's Mössbauer splittings were mostly 1.6 to 3 times too large."}, "notes": ["The gradients are for atoms at rest. Vzz is the tensor's principal value of largest size. A coupling is the size of eQVzz/h, for the isotope's tabulated quadrupole moment Q (Stone, IAEA, INDC(NDS)-0833, 2021). A site's number counts its element's sites in the structure's order.", "The gradients are those of the magnetic state, whose order, uneven filling of the orbitals or slight distortion can give a site a gradient or an asymmetry that the structure's symmetry forbids. Where it makes a site's atoms differ, the largest is given. An NQR line leaves out the hyperfine field of that order, which would split it.", "Our tests had no ²H, and no ¹⁴N in a molecule. Where water or a CH₃, NH₃ or NH₄ group turns, a measured coupling is an average, and can be far smaller.", "The remaining notes are on the crystal's structure and ground state.", "Without a U, the gap in r²SCAN+rVV10 of a compound with moments on an open d shell can be several times too narrow.", "r²SCAN+rVV10 can choose the wrong magnetic order, or give one to a crystal that really has none."], "caution": "Some of these results are doubtful; see the notes after them.", "values": {"sites": {"Na": {"Vzz_1e21_V_per_m2": -0.96, "asymmetry": 0.95, "Vzz_axis": "at 34° to its shortest bond (to O)", "isotope": "23Na", "quadrupole_coupling_size_MHz": 2.42, "highest_NQR_line_MHz": 1.38}, "Cr": {"Vzz_1e21_V_per_m2": 2.22, "asymmetry": 0.75, "isotope": "53Cr", "quadrupole_coupling_size_MHz": 8.06, "highest_NQR_line_MHz": 4.39}, "C1": {"Vzz_1e21_V_per_m2": 3.71, "asymmetry": 0.51}, "C2": {"Vzz_1e21_V_per_m2": 3.75, "asymmetry": 0.51}, "C3": {"Vzz_1e21_V_per_m2": 3.53, "asymmetry": 0.1}, "C4": {"Vzz_1e21_V_per_m2": 3.06, "asymmetry": 0.37}, "C5": {"Vzz_1e21_V_per_m2": 3.22, "asymmetry": 0.3}, "O1": {"Vzz_1e21_V_per_m2": 10.4, "asymmetry": 0.64, "isotope": "17O", "quadrupole_coupling_size_MHz": 6.43, "highest_NQR_line_MHz": 1.81}, "O2": {"Vzz_1e21_V_per_m2": 10.3, "asymmetry": 0.66, "isotope": "17O", "quadrupole_coupling_size_MHz": 6.39, "highest_NQR_line_MHz": 1.79}, "O3": {"Vzz_1e21_V_per_m2": -13.0, "asymmetry": 0.31, "isotope": "17O", "quadrupole_coupling_size_MHz": 8.03, "highest_NQR_line_MHz": 2.36}, "O4": {"Vzz_1e21_V_per_m2": -13.2, "asymmetry": 0.25, "isotope": "17O", "quadrupole_coupling_size_MHz": 8.15, "highest_NQR_line_MHz": 2.41}, "N": {"Vzz_1e21_V_per_m2": -7.85, "asymmetry": 0.08, "isotope": "14N", "quadrupole_coupling_size_MHz": 3.88, "highest_NQR_line_MHz": 2.99}, "H1": {"Vzz_1e21_V_per_m2": 2.69, "asymmetry": 0.08, "isotope": "2H", "quadrupole_coupling_size_MHz": 0.186, "highest_NQR_line_MHz": 0.143}, "H2": {"Vzz_1e21_V_per_m2": 2.71, "asymmetry": 0.08, "isotope": "2H", "quadrupole_coupling_size_MHz": 0.188, "highest_NQR_line_MHz": 0.144}, "H3": {"Vzz_1e21_V_per_m2": 2.56, "asymmetry": 0.08, "isotope": "2H", "quadrupole_coupling_size_MHz": 0.177, "highest_NQR_line_MHz": 0.136}, "H4": {"Vzz_1e21_V_per_m2": 2.74, "asymmetry": 0.12, "isotope": "2H", "quadrupole_coupling_size_MHz": 0.189, "highest_NQR_line_MHz": 0.148}, "H5": {"Vzz_1e21_V_per_m2": 2.68, "asymmetry": 0.07, "isotope": "2H", "quadrupole_coupling_size_MHz": 0.185, "highest_NQR_line_MHz": 0.142}, "H6": {"Vzz_1e21_V_per_m2": 2.64, "asymmetry": 0.07, "isotope": "2H", "quadrupole_coupling_size_MHz": 0.182, "highest_NQR_line_MHz": 0.14}, "H7": {"Vzz_1e21_V_per_m2": 2.56, "asymmetry": 0.11, "isotope": "2H", "quadrupole_coupling_size_MHz": 0.177, "highest_NQR_line_MHz": 0.138}}}, "structure": {"cell": {"a": 16.426, "b": 6.09, "c": 13.569, "beta": 113.23}, "sites": [["Na", "4e", 0, 0.4761, 0.25], ["Cr", "4a", 0, 0, 0], ["C", "8f", 0.108, 0.2009, 0.6894], ["C", "8f", 0.1134, 0.1531, 0.4096], ["C", "8f", 0.1456, 0.3169, 0.096], ["C", "8f", 0.166, 0.0292, 0.9835], ["C", "8f", 0.1739, 0.0604, 0.6645], ["O", "8f", 0.0274, 0.2064, 0.6191], ["O", "8f", 0.0404, 0.2099, 0.4177], ["O", "8f", 0.1335, 0.308, 0.7732], ["O", "8f", 0.1391, 0.2342, 0.3439], ["N", "8f", 0.1326, 0.0808, 0.0676], ["H", "8f", 0.1042, 0.4142, 0.0269], ["H", "8f", 0.1264, 0.3475, 0.1628], ["H", "8f", 0.157, 0.173, 0.9321], ["H", "8f", 0.2084, 0.0431, 0.2339], ["H", "8f", 0.2154, 0.359, 0.1197], ["H", "8f", 0.2366, 0.0115, 0.5193], ["H", "8f", 0.2239, 0.1672, 0.655]], "relaxed_in": "r²SCAN+rVV10", "starting_structure": "a measured one from the Crystallography Open Database"}, "ground_state": {"method": "r²SCAN+rVV10", "program": "dft", "energy_above_hull_meV_per_atom": 155, "magnetic_order": "ferromagnetic", "kind_of_order_is_decided_in_this_method": false}, "notes_on_the_results": {"notes": ["Where the asymmetry is near 1, Vzz's sign and axis say little.", "The remaining notes are on the crystal's structure and ground state.", "Its volume ends 6% smaller than in the measured structure from which it began. The calculation leaves out thermal and zero-point expansion.", "The magnetic order is undecided, since the lowest states are too close to rank with confidence."]}, "run_times": {"this_property": ["r²SCAN+rVV10 single point with electric field gradients (72 atoms, 72 k-points, spin-polarised): 58 s on 16 vCPUs (AMD EPYC)."]}}